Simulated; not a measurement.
{"property": "formation energy and charge levels of a defect in a 2D semiconductor or insulator", "host": "monolayer MoTe₂ (2H)", "formula": "MoTe2", "defect": "I on a site of Te", "symbol": "I_Te", "series": ["Atoms on a site of Te, in monolayer MoTe₂, with what is put in changing", "Monolayers with I on the site of an anion, with the host changing"], "method": "Plane-wave PAW DFT in our DFT code, on a free-standing monolayer that repeats only in its plane, with no symmetry and no vibrations. r²SCAN+rVV10 made 69 rough relaxations in a cell of 36 sites at one k-point, from different sites, remade bonds, random moves and net spins, and from the lowest neutral shapes among 120 relaxations in the learned potential PET-MAD and in another. r²SCAN+rVV10 relaxed the lowest few at each charge in the main cell of 108 sites at Γ, and HSE06, which has no dispersion here, relaxed the lowest few of those, and each charge's shape at the next. r²SCAN+rVV10 also tried HSE06's lowest. rev-vdW-DF2 relaxed only r²SCAN+rVV10's lowest, or failing that HSE06's. Each of these three functionals has its own lattice, which is held. Forces were brought under 0.025 eV/Å. The charges from −2 to +2 were tried. The screened hybrid is a single point on HSE06's structure. It is r²SCAN with a share of exact exchange that follows the sheet's calculated screening, from 5% at short range to 100% at long range. Spin–orbit coupling is only in the values that name it, which are single points with any moment along the normal. Each listed charge's lowest state in the main cell was tested by our DFT code's search for lower electronic states. A charged cell is corrected to a lone defect by our own form of the dielectric-slab correction (after Komsa and others, Phys. Rev. X 4, 031044), with r²SCAN+rVV10's static polarisabilities and the far atoms' potentials.", "lab_check_and_known_error": "This kind missed its lab check for levels, sites and ionisation energies, and passed it for the type of doping. The levels were measured by tunnelling in Mo and W dichalcogenides on substrates, while these sheets are free, and are themselves uncertain by 0.1 to 0.35 eV. With spin–orbit shifts added, HSE06's one-electron levels missed 21 measured depths by 0.30 eV on average (14% of the gap, against a mark of 10%), mostly by being shallower, and ordered 87% of clearly different pairs rightly. Its charge transition levels missed 12 by 0.29 eV (15%), the screened hybrid's by 0.27 (14%), and both ordered only 55% rightly. HSE06 had the measured type of doping in 24 of 26 cases, and the site, shape or spin in 10 of 14, some of them measured on thicker crystals, and two hosts' ionisation energies missed by 3% on average. Before doubtful measurements were set aside those were 25 of 29, 10 of 15 and, for three hosts, 6%. No formation energy was checked against a measurement. In r²SCAN+rVV10, and mostly in Mo and W dichalcogenides, a cell about twice as large moved formation energies and levels by 0.02 eV on average (under 1% of the mean energy or gap), though a shallow carrier's can move by 0.2. In that functional VASP repeated 49 formation energies to 0.02 eV on average (0.7% of their mean size), and 99 levels to under 0.01 eV (0.3% of the gap). In 59 cases from across this kind, a search with three times the starts found an HSE06 state that was over 0.1 eV lower (4% of a typical gap) at 10 of 195 charges, by up to 0.85 eV, though at none in a Mo or W dichalcogenide.", "definitions": "A defect counts as named while its guests stay near their sites and no other atom leaves its own by most of a bond. Other defects of the same atoms, such as swaps, weren't searched in full. Charge transition levels are thermodynamic, between the lowest shapes and spins found at each charge, and include the weakly screened energy of charging a sheet in vacuum. Of the band gaps, only the screened hybrid's and G₀W₀'s have that energy too, so a level just beyond another method's edge (a negative depth) can be inside a free sheet's gap. The screened hybrid's depths can be a few tenths of an eV too large, as its gap is mostly wider than G₀W₀'s and lacks spin–orbit coupling. A substrate or a dielectric would narrow the gap, and make donors and acceptors shallower. A carrier spreads over the cell if its mean weight on the outer half of the atoms is over 60% of that on all. A charge that is only such a carrier isn't counted, and a method that doesn't hold a charge has no value for its levels. A defect that is positive at mid-gap acts as a donor, and one that is negative as an acceptor, while a neutral one may still be a deep trap. There two charges are given where a level lies within 0.1 eV, and a neutral defect's spread carrier counts as given up. The screening length is 2π times the in-plane polarisability. One-electron levels are Kohn–Sham eigenvalues above that method's valence band, aligned by the far atoms with no charge correction. They're among the ten bands on either side of the last filled one, less those that spread over the cell. Without spin or spin–orbit coupling each holds two electrons. HSE06's solid reservoirs have r²SCAN+rVV10's cells, which are scaled to its own minimum unless they hold layers, chains or molecules. In a limit that is rich in one of the host's elements, the monolayer sets the other's, and no further compound is considered. A method in which the monolayer is unstable against its elements has no such limits. Heights count from the bent sheet, and nearest atoms are in Å from the defect's middle, with z along the normal. Moments are Hirshfeld's. A small v is a vacancy.", "notes": ["I_Te(0) has opposed moments in HSE06, which favours them, so it may be a broken-symmetry stand-in for the true spin state. Its largest moment is 0.8 μB there, and 0.7 in r²SCAN+rVV10.", "I_Te(-1) has another spin within 0.05 eV in HSE06, so its spin is undecided.", "I_Te(-1) has opposed moments in HSE06, which favours them, so it may be a broken-symmetry stand-in for the true spin state. Its largest moment is 1.1 μB there, and 0.9 in r²SCAN+rVV10.", "At the charge +2, r²SCAN+rVV10 didn't hold a further hole at the defect.", "In HSE06 the level to the charge -2 lies well inside the conduction band, and isn't listed."], "host_values": {"lattice_constants_Å": {"HSE06": [3.512], "r²SCAN+rVV10": [3.54], "rev-vdW-DF2": [3.538]}, "bonds_in_HSE06_Å": {"Mo–Te": [2.7]}, "band_gap_eV": {"HSE06": 1.57, "screened hybrid": 1.9, "r²SCAN+rVV10": 1.17, "rev-vdW-DF2": 1.11, "r²SCAN+rVV10 with spin–orbit coupling": 1.04, "G₀W₀ from r²SCAN, on HSE06's structure": 1.67}, "valence_band_from_the_vacuum_eV": {"HSE06": -5.22, "screened hybrid": -5.4, "r²SCAN+rVV10": -5.08, "rev-vdW-DF2": -5.08, "r²SCAN+rVV10 with spin–orbit coupling": -4.95}, "static_screening_length_in_r²SCAN+rVV10_Å": 67.6, "carriers_trapped_by_the_perfect_sheet": {"about": "In the same cells and methods, the sheet with no defect was searched for a pair of holes or of electrons that traps itself, from joined atoms and broken bonds, and in HSE06 for a single carrier, from a few distortions. A positive depth means that they are lower trapped than in the band, and a negative one that the state is metastable. No barrier to trapping was calculated, and none of this was checked against a measurement.", "states": [{"carriers": "an electron", "structure_in_HSE06": "No bond is made or broken. The largest moment is 0.78 μB, on Mo.", "transition": "(0/-1)", "below_the_conduction_band_eV": {"HSE06": -0.06, "screened hybrid": 0.02}}, {"carriers": "two electrons", "structure_in_HSE06": "No bond is made or broken. The largest moment is 0.80 μB, on Mo.", "transition": "(0/-2)", "below_the_conduction_band_eV": {"HSE06": -0.33, "screened hybrid": -0.24}}]}, "formation_energy_eV_per_formula_unit": {"HSE06": -1.0, "r²SCAN+rVV10": -0.66, "rev-vdW-DF2": -0.53}}, "formation_energy_when_neutral_eV": {"from solid I (Cmce) and solid Te (P3_121)": {"HSE06": 1.15, "r²SCAN+rVV10": 1.17, "rev-vdW-DF2": 1.21}, "on the two limits": "They are lower bounds, since a guest's own compounds with the host's elements may form first, which can raise them by several eV.", "Mo-rich, with I from solid I (Cmce)": {"HSE06": 0.65, "r²SCAN+rVV10": 0.84, "rev-vdW-DF2": 0.95}, "Te-rich, with I from solid I (Cmce)": {"HSE06": 1.15, "r²SCAN+rVV10": 1.17, "rev-vdW-DF2": 1.21}}, "charge_with_the_Fermi_level_at_mid_gap": {"HSE06": "+1 or 0", "screened hybrid": "+1", "r²SCAN+rVV10": "+1", "rev-vdW-DF2": "+1"}, "charges_stable_within_the_gap": {"HSE06": [1, 0, -1], "screened hybrid": [1, 0, -1]}, "charge_transition_levels": [{"transition": "(+1/0)", "from_the_vacuum_eV": {"HSE06": -4.38, "screened hybrid": -4.3, "r²SCAN+rVV10": -4.34, "rev-vdW-DF2": -4.3, "r²SCAN+rVV10 with spin–orbit coupling": -4.32}, "above_the_valence_band_eV": {"HSE06": 0.84, "screened hybrid": 1.1, "r²SCAN+rVV10": 0.73, "rev-vdW-DF2": 0.78, "r²SCAN+rVV10 with spin–orbit coupling": 0.62}, "below_the_conduction_band_eV": {"HSE06": 0.73, "screened hybrid": 0.81, "r²SCAN+rVV10": 0.44, "rev-vdW-DF2": 0.33, "r²SCAN+rVV10 with spin–orbit coupling": 0.42}}, {"transition": "(0/-1)", "from_the_vacuum_eV": {"HSE06": -3.81, "screened hybrid": -3.75, "r²SCAN+rVV10": -3.8, "rev-vdW-DF2": -3.78, "r²SCAN+rVV10 with spin–orbit coupling": -3.78}, "above_the_valence_band_eV": {"HSE06": 1.41, "screened hybrid": 1.65, "r²SCAN+rVV10": 1.28, "rev-vdW-DF2": 1.3, "r²SCAN+rVV10 with spin–orbit coupling": 1.16}, "below_the_conduction_band_eV": {"HSE06": 0.16, "screened hybrid": 0.25, "r²SCAN+rVV10": -0.1, "rev-vdW-DF2": -0.19, "r²SCAN+rVV10 with spin–orbit coupling": -0.12}}], "agreement_of_the_methods": "HSE06, r²SCAN+rVV10 and rev-vdW-DF2 agree on the sign of the formation energy from the elements, and span 0.06 eV, or 5% of the largest. HSE06, screened hybrid, r²SCAN+rVV10 and rev-vdW-DF2 agree on its charge at mid-gap, though a level lies close to there. From the vacuum, the 4 functionals' (+1/0) levels span 0.08 eV, or 5% of HSE06's gap. From the vacuum, the 4 functionals' (0/-1) levels span 0.06 eV, or 4% of HSE06's gap.", "states": [{"charge": 1, "method": "HSE06", "net_spin_μB": 0, "structure": "One I lies on a site of Te, with 3 Mo at 2.72 Å.", "Bader_charges_e": ["I -0.29"], "one_electron_levels_in_the_gap_eV": {"HSE06": [], "r²SCAN+rVV10 with spin–orbit coupling": []}, "charge_correction_eV": 0.66, "nearest_atoms": ["I 0.00 0.00 1.83", "Mo 0.00 -2.05 0.04", "Mo -1.77 1.02 0.04", "Mo 1.77 1.02 0.04", "Te 0.00 0.00 -1.74", "Te -1.77 -3.07 1.81", "Te -1.77 3.07 1.81", "Te 1.77 -3.07 1.81", "Te 3.54 0.00 1.81", "Te 1.77 3.07 1.81", "Te -3.54 0.00 1.81"]}, {"charge": 0, "method": "HSE06", "net_spin_μB": 1, "structure": "One I lies 0.05 Å sideways from a site of Te, with 3 Mo at 2.74 and 2.77 (×2) Å.", "largest_moments_μB": ["Mo 0.79", "Mo 0.79", "Mo -0.46", "Mo -0.13", "Mo -0.07", "Mo -0.07"], "Bader_charges_e": ["I -0.32"], "one_electron_levels_in_the_gap_eV": {"HSE06": ["0.48: up, filled, 69% on Mo, 27% on Te", "0.10: down, filled, 73% on Mo, 27% on Te"], "r²SCAN+rVV10 with spin–orbit coupling": ["0.60: filled"]}, "nearest_atoms": ["I 0.00 0.00 1.80", "Mo -1.82 1.05 0.04", "Mo -0.15 -2.13 0.03", "Mo 1.77 1.20 0.03", "Te 0.00 0.00 -1.69", "Te 1.73 -3.05 1.79", "Te 3.51 0.03 1.79", "Te -1.80 3.09 1.81", "Te -3.57 0.01 1.81", "Te -1.86 -3.08 1.86", "Te 1.73 3.15 1.87"]}, {"charge": -1, "method": "HSE06", "net_spin_μB": 2, "structure": "One I lies on a site of Te, with 3 Mo at 2.78 (×2) and 2.81 Å.", "largest_moments_μB": ["Mo 1.15", "Mo 0.82", "Mo 0.81", "Mo -0.39", "Mo -0.38", "Mo -0.11", "Mo -0.08"], "Bader_charges_e": ["I -0.34"], "one_electron_levels_in_the_gap_eV": {"HSE06": ["0.53: up, filled, 70% on Mo, 25% on Te", "0.60: up, filled, 70% on Mo, 27% on Te", "0.28: down, filled, 69% on Mo, 30% on Te"], "r²SCAN+rVV10 with spin–orbit coupling": ["0.17: filled", "0.64 (×2): filled"]}, "charge_correction_eV": 0.64, "nearest_atoms": ["I 0.00 0.00 1.78", "Mo 1.97 0.91 0.04", "Mo 0.20 -2.16 0.04", "Mo -1.91 1.09 0.03", "Te 0.01 0.00 -1.66", "Te -1.72 -3.05 1.76", "Te 1.78 3.02 1.76", "Te -1.76 3.10 1.84", "Te -3.57 -0.02 1.85", "Te 1.88 -3.11 1.88", "Te 3.64 -0.07 1.87"], "next_states_found": [{"higher_by_eV": {"HSE06": 0.03}, "net_spin_μB": 0, "structure": "One I lies on a site of Te, with 3 Mo at 2.77 (×2) and 2.80 Å. Its moments are opposed (a broken-symmetry state), so this isn't a true gap between multiplets."}, {"higher_by_eV": {"HSE06": 0.39}, "net_spin_μB": 0, "structure": "One I lies 0.07 Å inwards and 0.10 Å sideways from a site of Te, with 3 Mo at 2.72 and 2.76 (×2) Å."}]}], "lowest_neutral_shapes_of_the_search": [{"method": "r²SCAN+rVV10, roughly, in the small cell", "above_the_lowest_eV": 0.0, "net_spin_μB": 1, "structure": "One I lies 0.05 Å sideways from a site of Te, with 3 Mo at 2.76 and 2.79 (×2) Å."}, {"method": "r²SCAN+rVV10, roughly, in the small cell", "above_the_lowest_eV": 1.45, "net_spin_μB": 1, "structure": "One Mo lies 0.12 Å from the sheet's middle plane, in a hollow, with 2 Mo at 2.64 Å and 6 Te at 2.68 (×2), 2.70 (×2), 2.88 and 2.92 Å. One I lies 0.22 Å outwards and 0.17 Å sideways from a site of Te, with 2 Mo at 2.80 Å. A site of Mo is empty, and around it Te–Te is 3.56 (×2), 3.62 (×2), 3.71 and 3.95 Å, against 3.54 and 3.59 Å in the perfect sheet. Those two sites are 2.72 Å apart."}, {"method": "r²SCAN+rVV10, roughly, in the small cell", "above_the_lowest_eV": 2.06, "net_spin_μB": 1, "structure": "One Mo lies 0.22 Å from the sheet's middle plane, in a hollow, with 2 Mo at 2.62 and 2.67 Å, 6 Te at 2.68, 2.70 (×2), 2.89, 2.98 and 3.26 Å and 1 I at 2.75 Å. One I lies 0.23 Å outwards and 0.24 Å sideways from a site of Te, with 3 Mo at 2.75 and 2.81 (×2) Å. A site of Mo is empty, and around it Te–Te is 3.39, 3.48, 3.62, 3.64, 3.67 and 3.72 Å, against 3.54 and 3.59 Å in the perfect sheet. Those two sites are 2.72 Å apart."}, {"method": "r²SCAN+rVV10, roughly, in the small cell", "above_the_lowest_eV": 2.4, "net_spin_μB": 1, "structure": "One Mo lies 0.71 Å along the normal and 1.30 Å sideways from a site of Mo, with 3 Mo at 2.52, 3.12 and 3.37 Å, 5 Te at 2.68, 2.79, 2.91, 3.01 and 3.05 Å and 1 I at 2.76 Å. From it, that site's other neighbours are 1 Te at 4.46 Å. One I lies 1.43 Å outwards and 0.12 Å sideways from a site of Te, with 1 Mo at 2.76 Å. From it, that site's other neighbours are 2 Mo at 3.86 and 4.01 Å. Those two sites are 2.72 Å apart."}], "run_times": ["r²SCAN+rVV10 single point in our DFT code (36 atoms): 14 s on 4 vCPUs (AMD EPYC).", "r²SCAN+rVV10 rough relaxations of the search, up to eight in turn, in our DFT code, 17 runs (36 atoms): 49 to 3,360 s each on 4 vCPUs (AMD EPYC, Intel Xeon).", "relaxations with a learned potential, and not DFT (36 atoms): 9 s on one shared H100.", "relaxations with the learned potential PET-MAD, and not DFT (36 atoms): 68 s on 16 vCPUs (AMD EPYC).", "r²SCAN+rVV10 single point in our DFT code, 6 runs (108 atoms): 43 to 284 s each on 16 vCPUs (AMD EPYC, Intel Xeon).", "r²SCAN+rVV10 relaxation in our DFT code, 13 runs (108 atoms): 88 to 815 s each on 16 vCPUs (AMD EPYC, Intel Xeon).", "HSE06 single point in our DFT code (108 atoms): 14 s on one H100.", "HSE06 relaxation in our DFT code, 10 runs (108 atoms): 14 to 32 s each on one H200.", "HSE06 relaxation in our DFT code, 4 runs (108 atoms): 38 to 47 s each on one H100.", "HSE06 search for a lower electronic state in our DFT code, 2 runs (108 atoms): 64 to 75 s each on one H200.", "r²SCAN+rVV10 search for a lower electronic state in our DFT code, 5 runs (108 atoms): 341 to 4,570 s each on 16 vCPUs (AMD EPYC, Intel Xeon).", "screened hybrid single point in our DFT code (108 atoms): 31 s on one H200.", "screened hybrid single point with a search for a lower electronic state in our DFT code, 3 runs (108 atoms): 50 to 146 s each on one H200.", "rev-vdW-DF2 single point in our DFT code (108 atoms): 26 s on 16 vCPUs (AMD EPYC).", "rev-vdW-DF2 relaxation with a search for a lower electronic state in our DFT code, 4 runs (108 atoms): 105 to 766 s each on 16 vCPUs (AMD EPYC).", "r²SCAN+rVV10 spin–orbit single point in our DFT code (108 atoms): 15 s on one H200.", "r²SCAN+rVV10 spin–orbit single point with a search for a lower electronic state in our DFT code, 3 runs (108 atoms): 23 to 56 s each on one H200.", "HSE06 search for a lower electronic state in our DFT code, 2 runs (108 atoms): 57 to 59 s each on one H100.", "screened hybrid single point with a search for a lower electronic state in our DFT code (108 atoms): 148 s on one H100.", "r²SCAN+rVV10 spin–orbit single point with a search for a lower electronic state in our DFT code (108 atoms): 70 s on one H100."]}